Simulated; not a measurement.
{"formula": "TiTa3(PO4)6", "space_group": "P1", "property": "magnetic ground state among collinear orders", "method": {"name": "r²SCAN+U (U = 1.4 eV on Ti)", "program": "dft", "known_error": "On oxides and halides with a U in our tests, it told rightly whether a magnet has a net moment or is an antiferromagnet in 158 of 184, missed measured ordered moments by 0.3 μB on average, and gave an order to 10 of 11 that really have none. Its competing phases and elements may have used one too. Put on one zero, their energies agreed within 0.13 meV per atom in nine of ten, but about one magnetic run in fifty ended in another state."}, "notes": ["The moments are spins alone, and a site's is that within a sphere whose radius is about 0.4 of its atom's shortest bond.", "The values with spin–orbit coupling rest on a further run, with no atom moved and the spins started along c. All the others leave it out.", "A U can give moments to a compound with one d electron that really has none, as it does the metal SrVO₃, and VO₂, whose ions really pair.", "With a U, an order of the d orbitals can distort a crystal far more than it really does."], "caution": "Some of these results are doubtful; see the notes after them.", "structure": {"cell": {"a": 8.674, "b": 8.681, "c": 8.935, "alpha": 90.17, "beta": 118.78, "gamma": 119.96}, "sites": [["Ti", "1a", 0, 0, 0], ["Ta", "1a", 0.0007, 0.4995, 0.4998], ["Ta", "1a", 0.5689, 0.2837, 0.852], ["Ta", "1a", 0.5692, 0.7844, 0.3498], ["P", "1a", 0.0673, 0.3935, 0.1716], ["P", "1a", 0.0683, 0.1753, 0.6795], ["P", "1a", 0.5015, 0.1079, 0.1752], ["P", "1a", 0.5064, 0.8913, 0.6811], ["P", "1a", 0.7836, 0.6737, 0.1735], ["P", "1a", 0.7883, 0.6131, 0.6794], ["O", "1a", 0.0561, 0.1583, 0.8396], ["O", "1a", 0.0558, 0.217, 0.1468], ["O", "1a", 0.0721, 0.4373, 0.341], ["O", "1a", 0.0899, 0.3568, 0.6435], ["O", "1a", 0.2667, 0.1903, 0.7069], ["O", "1a", 0.2746, 0.5639, 0.2001], ["O", "1a", 0.287, 0.7307, 0.6411], ["O", "1a", 0.3152, 0.0958, 0.1545], ["O", "1a", 0.4932, 0.928, 0.2], ["O", "1a", 0.5054, 0.8605, 0.5104], ["O", "1a", 0.5178, 0.0742, 0.7072], ["O", "1a", 0.5211, 0.1376, 0.0129], ["O", "1a", 0.6301, 0.4939, 0.01], ["O", "1a", 0.633, 0.4415, 0.706], ["O", "1a", 0.6399, 0.7109, 0.1994], ["O", "1a", 0.6502, 0.6402, 0.5069], ["O", "1a", 0.6803, 0.8964, 0.844], ["O", "1a", 0.7116, 0.2695, 0.3456], ["O", "1a", 0.8701, 0.0081, 0.5071], ["O", "1a", 0.8778, 0.3835, 0.0092], ["O", "1a", 0.9014, 0.6303, 0.3424], ["O", "1a", 0.917, 0.5592, 0.6466], ["O", "1a", 0.9397, 0.7852, 0.8403], ["O", "1a", 0.9412, 0.837, 0.1536]], "relaxed_in": "r²SCAN+U (U = 1.4 eV on Ti)", "starting_structure": "a guess, made by putting other elements into another crystal's structure, and relaxing or resizing it with learned potentials"}, "values": {"magnetic_order": "ferromagnetic", "kind_of_order_is_decided_in_this_method": false, "net_moment_μB_per_formula_unit": 1.0, "magnetisation_T": 0.024, "site_moments_μB": {"Ti": 0.72}, "with_spin_orbit": {"sizes_of_spin_moments_μB": {"Ti": 0.71}, "net_spin_moment_μB_per_formula_unit": 1.0}, "without_it_on_the_same_k_points": {"sizes_of_spin_moments_μB": {"Ti": 0.72}, "net_spin_moment_μB_per_formula_unit": 1.0}}, "ground_state": {"method": "r²SCAN+U", "program": "dft", "energy_above_hull_meV_per_atom": 0}, "notes_on_the_results": {"notes": ["The crystal's structure is within 0.1 Å of space group R3.", "The crystal's relaxation began in space group R3 with 34 atoms in the primitive cell, and didn't keep that symmetry.", "The magnetic order is undecided, since the lowest states are too close to rank with confidence. One of them has opposed spins and no net moment, and the values are for another. The spins lie 8.7 Å or more apart and hardly couple, so they would be paramagnetic at all but the lowest temperatures.", "This is the lowest state found from nine collinear starts. With the full k-points, and relaxed only where that promised a gain, the best other state, in which the share of Ti–Ti pairs that are opposed is half at 8.68 Å and none at 8.93 Å, lies within 0.1 meV per Ti of it.", "The electrons with a U may settle in several states, and this is the lowest that a search found in this cell. The orbitals with a U have less symmetry than the starting structure, and the atoms were free to follow."]}}